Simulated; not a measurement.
{"formula": "CsTc3Se4Br2", "space_group": "P2_1/c", "property": "refractive index and optical absorption", "method": {"name": "r²SCAN+rVV10 by independent particles, moved to HSE06's gap, without excitons, local fields, phonons or spin–orbit coupling", "program": "dft", "known_error": "In our tests on 54 crystals with direct gaps over 1.2 eV, it missed the refractive index measured below the gap by 3% on average, while Abbe numbers were about a quarter too high, and absorption near the edge was often only half the measured."}, "notes": ["The onsets share the error of HSE06's gap. We have no test on such crystals, and in our tests on other compounds of early transition metals HSE06 was usually wider than the measured gap, mostly an edge of absorption, by 0.4 to 1.0 eV.", "The remaining notes are on the crystal's structure and ground state.", "The gap in r²SCAN+rVV10 is typically 20 to 30% too narrow, by our tests."], "caution": "Some of these results are doubtful; see the notes after them.", "structure": {"cell": {"a": 6.551, "b": 18.659, "c": 9.91, "beta": 115.65}, "sites": [["Cs", "4e", 0.048, 0.1895, 0.0522], ["Tc", "4e", 0.1427, 0.5802, 0.1099], ["Tc", "4e", 0.1759, 0.0598, 0.6557], ["Tc", "4e", 0.2109, 0.0048, 0.4264], ["Se", "4e", 0.1068, 0.5233, 0.3292], ["Se", "4e", 0.1749, 0.6269, 0.8827], ["Se", "4e", 0.2385, 0.1367, 0.47], ["Se", "4e", 0.4849, 0.0158, 0.299], ["Br", "4e", 0.3254, 0.6968, 0.2512], ["Br", "4e", 0.4121, 0.1451, 0.8686]], "relaxed_in": "r²SCAN+rVV10", "starting_structure": "a calculated one from the Materials Project"}, "values": {"refractive_index_at_long_wavelengths": 2.91, "electronic_permittivity": 8.49, "refractive_index_at_589_nm": 3.25, "refractive_index_at_589_nm_by_polarisation": {"at 23° from c": 2.92, "along b": 3.35, "at 49° from a": 3.48}, "birefringence_at_long_wavelengths": 0.246, "birefringence_at_589_nm": 0.563, "abbe_number": null, "onset_of_direct_absorption_at_1_per_μm_eV": 1.78, "onset_above_band_gap_eV": 0.18, "onset_of_direct_absorption_at_10_per_μm_eV": 1.98, "direct_absorption_at_589_nm_per_μm": 4.4, "efficiency_of_an_ideal_solar_cell_0.5_μm_thick_by_direct_absorption_percent": 23.8}, "ground_state": {"method": "r²SCAN+rVV10", "program": "dft", "energy_above_hull_meV_per_atom": 0, "magnetic_order": "none"}, "notes_on_the_results": {"notes": ["Every transition is moved up by 0.45 eV, which makes the least direct gap 1.78 eV, as in HSE06. The band gap in HSE06 is 1.61 eV, and without phonons nothing is absorbed between the two.", "The transition across r²SCAN+rVV10's least direct gap, at Γ, is weak: its Kane energy 2|p|²/m is 0.63 eV, as a mean over polarisations. That is summed over the 2 transitions within about 0.03 eV of the lowest. The first transition at that point whose mean Kane energy is 1 eV or more lies 1.18 eV higher.", "Some polarisation reaches 1 per μm at 1.78 eV, and at 2.05 eV all of them do, a spread of 0.27 eV. The first polarisation lies at 31° from c and the last along b, 90° apart.", "Up to 9 eV, the mean ε₂, smoothed by 0.1 eV, has 5 peaks, of which the lowest in energy and the most prominent are 2.4 at 2.0 eV, 11 at 3.3 eV, 9.8 at 4.0 eV and 11 at 4.9 eV.", "Light of 589 nm lies above the direct gap, so the index there is the real part of a complex one, which we haven't tested and which can change fast with the wavelength. The mean index rises by 0.3005 from 656 to 486 nm, for an Abbe number of 7.5, which doesn't count, since the crystal absorbs at or near those wavelengths.", "Sunlight (AM1.5G) offers 25.2 mA/cm² above the band gap of 1.61 eV, of which a film 500 nm thick on a mirror, with no reflection at its front, absorbs 19.9 by direct transitions. With only the radiative loss of a perfect absorber with that gap, a film's efficiency would be 23.8%.", "Spin–orbit coupling, which is left out, narrows the band gap by 0.08 eV, and may move the onsets by as much."]}, "run_times": {"this_property": ["HSE06 single point with band energies (40 atoms, 6 k-points, bands at 7 k-points): 90 s on 32 vCPUs (Intel Xeon).", "r²SCAN+rVV10 single point with independent-particle optics (40 atoms, 18 k-points, 518 bands, k·p interpolation between the k-points): 3.5 min on 16 vCPUs (Intel Xeon).", "r²SCAN+rVV10 single point with independent-particle optics (40 atoms, 18 k-points, 1 k-point for the optics, 121 empty bands): 64 s on 16 vCPUs (AMD EPYC).", "Together these used 2.0 vCPU-hours."]}}